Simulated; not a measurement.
{"material": "AlN with Y on 8.33% of the cation sites, as a (0001) film at -1% biaxial strain", "series": ["AlN with 4 X on cation sites, in a cell of 48 formula units, as a film at -1% strain: the element X changes", "AlN with 4 Y on cation sites, in a cell of 48 formula units, as a film: the strain changes", "Wurtzites with 4 Y on cation sites, in a cell of 48 formula units, as a film at -1% strain: the host changes", "AlN with n Y on cation sites, in a cell of 48 formula units, as a film at -1% strain: the number n changes"], "method": "Plane-wave PAW DFT in our DFT code, with static nuclei, in a neutral periodic cell of 48 formula units, Al44Y4N48. Structures were searched with the learned potential PET-MAD, which also proposed the steps, and relaxed on r²SCAN+rVV10's forces at the k-point (¼, ¼, ¼). Values in r²SCAN, PBEsol and LDA are each relaxed again in that functional, on its own lattice, and HSE06's are single points on the r²SCAN+rVV10 structures. Energies, gaps and charges are taken on four k-points that include Γ, after a search for lower electronic states, which also tries spin in the main method, and in the others if the gap is narrow. A gap is between the last filled and the first empty level there, a defect's included. The smooth cutoff is centred at 570 eV, or 510 eV in HSE06. The film is a bulk cell with no surfaces, whose plane is held at this strain from the same composition's stress-free wurtzite phase (positive is tensile). Its height is free. The cations are in one fixed quasi-random arrangement. Coordinations are Hoppe's effective ones, with their weighted bond lengths. The layered structure is the wurtzite's own cell, relaxed with each column's mean buckling held at zero, so it needn't be a minimum. Two cells' levels are lined up by the mean electrostatic potential at their N atoms. There is no vibrational, surface or interface energy.", "known_errors": ["The checks against measurements give mean differences, for r²SCAN+rVV10 unless another method is named. Our marks were set beforehand. A value's is in brackets, and changes between compositions or stresses have to be within 50% of their size, with 80% going the right way.", "The lattice constant a, against AlScN and GaScN films: 0.8% off on 13 values (mark 1%); the changes are 31% off; 9 of 9 go the right way. This met our marks.", "The ratio c/a, against AlScN, AlBN, GaScN and ZnMgO films: 0.9% off on 20 values (mark 1.5%); the changes are 33% off; 12 of 12 go the right way. This met our marks.", "The HSE06 gap, against AlScN, AlBN, AlYN and ZnMgO films: 12% off on 13 values (mark 10%); the changes are 39% off; 7 of 8 go the right way. This missed our marks.", "The dopant's share past which rock salt is lower than wurtzite, against where it first appears in films: 33% off on 4 values (mark 25%). This missed our marks. It's 49% against 35 to 40% in AlScN, 37% against 58% in ZnMgO, and 19% against 30% in AlCrN.", "Other dopants weren't checked, nor the effects of vacancies or strain.", "VASP's r²SCAN+rVV10 differs by 1% on 7 energies (of 339 meV per formula unit on average).", "In undoped crystals, on 33 energies (of 350 meV per formula unit on average), the differences from the RPA are 3% for r²SCAN+rVV10, 5% for r²SCAN, 9% for PBEsol, 6% for LDA and 4% for HSE06.", "A doped cell's stress-free phases are searched twice, the second time harder. So a lower form may remain.", "Another quasi-random arrangement of the dopants changed 36 energies between phases by 5% on average, and 27 meV per formula unit at most."], "energy_over_the_wurtzite_phase_meV_per_formula_unit": {"layered hexagonal (held flat)": {"r²SCAN+rVV10": 484.7, "r²SCAN": 486.8, "PBEsol": 442.2, "LDA": 454.2, "HSE06": 476.9, "methods_agree_on_the_sign": "yes"}}, "lowest_of_these": {"r²SCAN+rVV10": "wurtzite", "r²SCAN": "wurtzite", "PBEsol": "wurtzite", "LDA": "wurtzite", "HSE06": "wurtzite"}, "changes": {"from": "AlN with Y on 8.33% of the cation sites, as a (0001) film at 0% biaxial strain", "the layered hexagonal (held flat) phase's energy over the wurtzite phase's, in meV per formula unit": {"r²SCAN+rVV10": 76.7, "r²SCAN": 74.7, "PBEsol": 75.7, "LDA": 79.3, "HSE06": 75.4, "methods_agree_on_the_sign": "yes"}, "the wurtzite phase's gap, in eV": {"r²SCAN+rVV10": 0.07, "r²SCAN": 0.07, "PBEsol": 0.06, "LDA": 0.06, "HSE06": 0.07, "methods_agree_on_the_sign": "yes"}, "the wurtzite phase's last filled and first empty levels, in eV": {"HSE06": [-0.01, 0.07]}}, "phases": {"wurtzite": {"search": "PET-MAD relaxed 17 starts, of which 17 kept this phase, and r²SCAN+rVV10 refined 1.", "r²SCAN+rVV10": {"a_A": 3.135, "c_A": 5.055, "c_over_a": 1.613, "mean_u": 0.3813, "least_and_most_buckling_of_a_column_A": [0.43, 0.67], "volume_per_cation_site_A3": 21.51, "by_element": {"Al": {"coordination": 4.0, "bond_A": 1.89, "bader_charge_e": 2.5}, "Y": {"coordination": 4.0, "bond_A": 2.179, "bader_charge_e": 1.97}, "N": {"coordination": 3.8, "bond_A": 1.897, "bader_charge_e": -2.45}}, "mean_stress_in_the_plane_GPa": -4.3}, "r²SCAN": {"a_A": 3.138, "c_A": 5.062}, "PBEsol": {"a_A": 3.142, "c_A": 5.062}, "LDA": {"a_A": 3.118, "c_A": 5.022}, "gap_eV": {"r²SCAN+rVV10": 4.25, "r²SCAN": 4.27, "PBEsol": 3.56, "LDA": 3.78, "HSE06": 5.03}}, "layered hexagonal (held flat)": {"r²SCAN+rVV10": {"a_A": 3.135, "c_A": 4.587, "c_over_a": 1.463, "mean_u": 0.5, "least_and_most_buckling_of_a_column_A": [0.0, 0.0], "volume_per_cation_site_A3": 19.51, "by_element": {"Al": {"coordination": 3.3, "bond_A": 1.806, "bader_charge_e": 2.52}, "Y": {"coordination": 4.3, "bond_A": 2.129, "bader_charge_e": 1.93}, "N": {"coordination": 3.2, "bond_A": 1.81, "bader_charge_e": -2.47}}, "mean_stress_in_the_plane_GPa": -37.1}, "r²SCAN": {"a_A": 3.138, "c_A": 4.612}, "PBEsol": {"a_A": 3.142, "c_A": 4.566}, "LDA": {"a_A": 3.118, "c_A": 4.511}, "gap_eV": {"r²SCAN+rVV10": 3.16, "r²SCAN": 3.22, "PBEsol": 2.62, "LDA": 2.56, "HSE06": 3.86}, "last_filled_and_first_empty_levels'_shifts_from_the_wurtzite_phase_eV": {"HSE06": [1.21, 0.04]}}}, "r²SCAN+rVV10_structure_of_the_wurtzite_phase": {"cell_A": [[9.404, 0.0, 0.0], [0.0, 10.859, 0.0], [0.0, 0.0, 10.11]], "fractional_positions": {"Al": "0.9986 0.0026 0.0001; 0.1647 0.2507 0.9988; 0.0016 0.1671 0.2503; 0.1570 0.4149 0.2461; 0.9934 0.9991 0.5001; 0.1590 0.2521 0.4993; 0.9996 0.1670 0.7492; 0.1614 0.4184 0.7550; 0.9978 0.5010 0.9997; 0.1639 0.7497 0.0008; 0.0031 0.6678 0.2497; 0.1590 0.9161 0.2446; 0.9924 0.4979 0.5012; 0.1582 0.7544 0.4997; 0.0012 0.6653 0.7499; 0.1614 0.9158 0.7576; 0.3320 0.0004 0.0018; 0.5007 0.2463 0.0076; 0.3292 0.1728 0.2461; 0.5078 0.4075 0.2472; 0.5075 0.2443 0.4930; 0.3304 0.1600 0.7548; 0.3305 0.5024 0.0109; 0.4957 0.7528 0.9939; 0.3281 0.6798 0.2475; 0.5017 0.9208 0.2431; 0.5065 0.7542 0.5082; 0.3265 0.6718 0.7537; 0.5011 0.9170 0.7570; 0.6691 0.0008 0.9990; 0.8340 0.2491 0.9996; 0.6709 0.1631 0.2495; 0.8371 0.4102 0.2511; 0.6755 0.9961 0.4988; 0.8334 0.2482 0.4991; 0.6685 0.1579 0.7474; 0.8393 0.4152 0.7515; 0.6701 0.4963 0.0032; 0.8393 0.7537 0.9959; 0.8397 0.9213 0.2490; 0.6791 0.4979 0.5055; 0.8364 0.7504 0.5076; 0.6722 0.6698 0.7512; 0.8363 0.9174 0.7509", "Y": "0.3341 0.9996 0.4932; 0.4995 0.4094 0.7517; 0.3301 0.5030 0.4801; 0.6657 0.6707 0.2485", "N": "0.0003 0.0059 0.1867; 0.1636 0.2516 0.1851; 0.9981 0.1631 0.4406; 0.1370 0.4072 0.4293; 0.0003 0.0016 0.6902; 0.1676 0.2507 0.6915; 0.9998 0.1675 0.9374; 0.1658 0.4178 0.9453; 0.9959 0.5023 0.1873; 0.1628 0.7505 0.1868; 0.9977 0.6628 0.4410; 0.1404 0.9103 0.4292; 0.9998 0.4991 0.6906; 0.1624 0.7541 0.6900; 0.0010 0.6654 0.9373; 0.1638 0.9165 0.9462; 0.3296 0.0038 0.1971; 0.5022 0.2422 0.1926; 0.3300 0.1927 0.4298; 0.5284 0.4067 0.4385; 0.3293 0.9939 0.7123; 0.4983 0.2198 0.6778; 0.3331 0.1684 0.9438; 0.4966 0.4159 0.9682; 0.3330 0.5027 0.2079; 0.4784 0.7636 0.1754; 0.3341 0.6998 0.4339; 0.5275 0.9074 0.4280; 0.3127 0.5112 0.6970; 0.4989 0.7507 0.6982; 0.3299 0.6667 0.9422; 0.5015 0.9202 0.9431; 0.6709 0.9995 0.1862; 0.8363 0.2463 0.1891; 0.6725 0.1599 0.4375; 0.8346 0.4128 0.4395; 0.6691 0.9934 0.6892; 0.8317 0.2487 0.6893; 0.6663 0.1675 0.9380; 0.8347 0.4145 0.9391; 0.6726 0.4802 0.1859; 0.8561 0.7629 0.1807; 0.6693 0.6647 0.4660; 0.8353 0.9129 0.4392; 0.6879 0.5078 0.6910; 0.8385 0.7531 0.6955; 0.6678 0.6667 0.9465; 0.8344 0.9195 0.9377"}}, "run_times": ["one phase's search with PET-MAD, and its r²SCAN+rVV10 relaxations in our DFT code (96 atoms): 152 s on 4 vCPUs (AMD EPYC).", "one phase's search with PET-MAD, and its r²SCAN+rVV10 relaxations in our DFT code (96 atoms): 111 s on 8 vCPUs (AMD EPYC).", "one phase's r²SCAN+rVV10 relaxations in our DFT code as a clamped film, with starts and steps from PET-MAD (96 atoms): 79 s on 8 vCPUs (AMD EPYC).", "one route's r²SCAN+rVV10 relaxations and elastic bands in our DFT code, with starts and steps from PET-MAD (96 atoms): 547 s on 8 vCPUs (AMD EPYC 9755).", "r²SCAN+rVV10 single points in our DFT code, with a search for lower electronic states and Bader charges (96 atoms): 321 s on 8 vCPUs (AMD EPYC 9755).", "the phases, bands and saddle relaxed again in r²SCAN, in our DFT code, with steps from PET-MAD (96 atoms): 313 s on 8 vCPUs (AMD EPYC 9755).", "r²SCAN single points in our DFT code, with a search for lower electronic states (96 atoms): 252 s on 8 vCPUs (AMD EPYC 9755).", "the phases, bands and saddle relaxed again in PBEsol, in our DFT code, with steps from PET-MAD (96 atoms): 257 s on 8 vCPUs (AMD EPYC 9755).", "PBEsol single points in our DFT code, with a search for lower electronic states (96 atoms): 53 s on 8 vCPUs (AMD EPYC 9755).", "the phases, bands and saddle relaxed again in LDA, in our DFT code, with steps from PET-MAD (96 atoms): 322 s on 8 vCPUs (AMD EPYC 9755).", "LDA single points in our DFT code, with a search for lower electronic states (96 atoms): 32 s on 8 vCPUs (AMD EPYC 9755).", "HSE06 single points in our DFT code, with a search for lower electronic states (96 atoms): 22 s on one H100."]}